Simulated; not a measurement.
{"formula": "RuSi0.75Ge0.25", "space_group": "P2_13", "property": "random alloy", "of": {"alloy": "RuSi1-xGex", "x": 0.25}, "method": {"name": "r²SCAN on a special quasirandom cell of 128 atoms, at 0 K and without the entropy of mixing; the gap is HSE06's without spin–orbit coupling, self-consistent on one k-point, plus what a dense mesh adds in the end members, and with degenerate band edges averaged", "program": "The DFT code, and icet 4.0 for the arrangement", "known_error": "In our tests on 13 compounds of Ru, Rh or Os without moments, to which it gave under 2.3 eV, HSE06's gap was always wider than the measured one, by 0.35 eV on average; in 15 alloys, mostly of tetrahedral semiconductors, its bowing was 0.2 eV off on average."}, "notes": ["A point with no name holds a band edge of an end member, and in the alloy may lie on a valley's slope.", "The formation energy is relative to hcp Ru, diamond Si and diamond Ge.", "Coordinates of k are in the reciprocal axes of the conventional cell."], "structure": {"cell": {"a": 4.743}, "sites": [["Ru", "4a", 0.1213, 0.1213, 0.1213], [{"Si": 0.75, "Ge": 0.25}, "4a", 0.4129, 0.4129, 0.4129]], "relaxed_in": "r²SCAN", "starting_structure": "one between the relaxed RuSi and RuGe, both begun in the structure of RuSi, which is a calculated one from the Materials Project"}, "values": {"band_gap_eV": 0.68, "band_gap_with_spin_orbit_eV": null, "gap_type": "indirect", "valence_top_at": "near k = (0.25, 0, 0)", "conduction_bottom_at": "near k = (0.35, 0, 0.09)", "least_direct_gap_eV": 0.8, "gaps_to_the_conduction_edge_at_other_points_eV": {"near k = (0.3, 0.22, 0)": 0.7, "near k = (0.33, 0.1, 0)": 0.72}, "bowing_at_this_x_eV": 0.19, "end_members_gaps_in_this_structure_eV": {"RuSi": 0.75, "RuGe": 0.62}, "mixing_energy_meV_per_atom": 9.5, "interaction_parameter_eV_per_shared_site": 0.101, "formation_energy_eV_per_atom": -0.551, "density_g_per_cm3": 8.73, "volume_Å3_per_atom": 13.34, "volume_above_vegards_law_percent": 0.1}, "ground_state": {"method": "r²SCAN", "program": "dft", "energy_above_hull_meV_per_atom": 11}, "notes_on_the_results": {"notes": ["The gap with spin–orbit coupling has no value, since an end member's gap in r²SCAN is too narrow for the coupling's change to be told. Taken as it stands, the coupling's change of −0.08 eV would give 0.60 eV.", "The structure is the supercell's average, in RuSi's symmetry, and the atoms lie up to 0.09 Å from its sites. A learned potential took the relaxation's first steps, and DFT finished it."]}, "run_times": {"this_property": ["r²SCAN single point, 10 runs (8 atoms): from 2 s (108 k-points, light settings) to 13 s (432 k-points) on 4 vCPUs (AMD EPYC), summing to 69 s.", "r²SCAN relaxation, 2 runs (8 atoms, 250 k-points): 4 s (4 steps) and 15 s (5 steps) on 4 vCPUs (AMD EPYC).", "r²SCAN relaxation (128 atoms, 2×2×2 k-mesh, 4 steps): 2.3 min on 16 vCPUs (AMD EPYC).", "r²SCAN single point with band energies, 9 runs (8 atoms): from 4 s (250 k-points, bands at 42 k-points) to 16 s (250 k-points, bands at 71 k-points) on 4 vCPUs (AMD EPYC), summing to 75 s.", "r²SCAN single point with band energies (128 atoms, 1 k-point, bands at 33 k-points): 4.8 min on 16 vCPUs (AMD EPYC).", "The learned potential PET-MAD, first guess at the structure, which DFT may not use (8 atoms): 10 s on 4 vCPUs (AMD EPYC).", "The learned potential PET-MAD, relaxations of the shaken end members, with the choice of their supercell (128 atoms): 65 s on 4 vCPUs (AMD EPYC).", "HSE06 single point with band energies, 4 runs (8 atoms, bands at 4 k-points): from 19 s (16 k-points) to 47 s (128 k-points) on 16 vCPUs (AMD EPYC), summing to 1.9 min.", "icet and the learned potential PET-MAD, search for a special quasirandom structure, and its relaxation to start DFT from (128 atoms): 69 s on 4 vCPUs (AMD EPYC).", "r²SCAN+SOC single point with band energies, 2 runs (8 atoms, 16 k-points, bands at 4 k-points): 15 to 22 s each on 4 vCPUs (AMD EPYC).", "HSE06 single point with unfolded bands (128 atoms, 1 k-point, bands at 4 k-points): 45 min on 32 vCPUs (AMD EPYC).", "Together these used 27 vCPU-hours.", "Its runs, timed or not, include those on its pure end members."]}}